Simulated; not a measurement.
{"formula": "K3YSc2Se6", "space_group": "C2/m", "property": "refractive index and optical absorption", "method": {"name": "r²SCAN+rVV10 by independent particles, moved to HSE06's gap, without excitons, local fields, phonons or spin–orbit coupling", "program": "dft", "known_error": "In our tests on 54 crystals with direct gaps over 1.2 eV, it missed the refractive index measured below the gap by 3% on average, while Abbe numbers were about a quarter too high, and absorption near the edge was often only half the measured."}, "notes": ["The onsets share the error of HSE06's gap. In our tests on 150 semiconductors to which it gave 1 to 4 eV, HSE06 missed the measured gap by 0.3 eV on average, and was up to about 1 eV too narrow in ionic ones.", "Coordinates of k are in the reciprocal axes of the conventional cell.", "The remaining notes are on the crystal's structure and ground state.", "The gap in r²SCAN+rVV10 is typically 20 to 30% too narrow, by our tests."], "caution": "Some of these results are doubtful; see the notes after them.", "structure": {"cell": {"a": 7.005, "b": 12.131, "c": 7.882, "beta": 107.26}, "sites": [["K", "2a", 0, 0, 0], ["K", "4g", 0, 0.3364, 0], ["Y", "2d", 0, 0.5, 0.5], ["Sc", "4h", 0, 0.167, 0.5], ["Se", "4i", 0.2214, 0, 0.7001], ["Se", "8j", 0.2398, 0.3273, 0.7011]], "relaxed_in": "r²SCAN+rVV10", "starting_structure": "a calculated one from the Alexandria database"}, "values": {"refractive_index_at_long_wavelengths": 2.35, "electronic_permittivity": 5.53, "refractive_index_at_589_nm": 2.53, "refractive_index_at_589_nm_by_polarisation": {"perpendicular to the ab plane": 2.38, "along b": 2.61, "along a": 2.61}, "birefringence_at_long_wavelengths": 0.154, "birefringence_at_589_nm": 0.229, "abbe_number": null, "onset_of_direct_absorption_at_1_per_μm_eV": 3.18, "onset_above_band_gap_eV": 0.74, "onset_of_direct_absorption_at_10_per_μm_eV": 3.3, "direct_absorption_at_589_nm_per_μm": 0, "efficiency_of_an_ideal_solar_cell_0.5_μm_thick_by_direct_absorption_percent": 2.2}, "ground_state": {"method": "r²SCAN+rVV10", "program": "dft", "energy_above_hull_meV_per_atom": 7, "magnetic_order": "none"}, "notes_on_the_results": {"notes": ["Every transition is moved up by 0.62 eV, which makes the least direct gap 3.09 eV, as in HSE06. The band gap in HSE06 is 2.44 eV, and without phonons nothing is absorbed between the two.", "The transition across r²SCAN+rVV10's least direct gap, at a point near k = (0, 0.85, 0), is forbidden or nearly so: its Kane energy 2|p|²/m is under 0.01 eV. The first transition at that point whose mean Kane energy is 1 eV or more lies 0.59 eV higher.", "Some polarisation reaches 1 per μm at 3.18 eV, and at 3.35 eV all of them do, a spread of 0.17 eV. The first polarisation lies along a and the last perpendicular to the ab plane, 90° apart.", "Up to 10 eV, the mean ε₂, smoothed by 0.1 eV, has peaks of 8.5 at 3.7 eV, 7.8 at 5.4 eV and 6.4 at 7.6 eV.", "The mean index rises by 0.1737 from 656 to 486 nm, for an Abbe number of 8.8, which doesn't count, since with phonons the crystal would absorb some of that light across its indirect gap.", "Sunlight (AM1.5G) offers 7.0 mA/cm² above the band gap of 2.44 eV, of which a film 500 nm thick on a mirror, with no reflection at its front, absorbs 1.1 by direct transitions. With only the radiative loss of a perfect absorber with that gap, a film's efficiency would be 2.2%. With so indirect a gap a real film also absorbs with a phonon's help, as silicon does, and could be far more efficient.", "Spin–orbit coupling, which is left out, narrows the band gap by 0.15 eV, but hardly changes the least direct one."]}, "run_times": {"this_property": ["HSE06 single point with band energies (12 atoms, 30 k-points, bands at 5 k-points): 19 s on 16 vCPUs (AMD EPYC).", "r²SCAN+rVV10 single point with independent-particle optics (12 atoms, 63 k-points, 151 bands, k·p interpolation between the k-points): 1.7 min on 4 vCPUs (Intel Xeon).", "r²SCAN+rVV10 single point with independent-particle optics (12 atoms, 63 k-points, 1 k-point for the optics, 37 empty bands): 59 s on 4 vCPUs (Intel Xeon).", "Together these used 16 vCPU-minutes."]}}